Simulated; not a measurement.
{"series": "Exchange of X in SbX3 with NH3, in the gas", "what_changes": "the ligand X", "about": "These values are gathered from the members' own records, and the series may have further members that aren't given here. A pair of members is compared in the methods that have both. The methods disagree on it if two put it in opposite orders, each by more than any stated margin, and it's otherwise too close to tell if one is within that margin. Signs are counted likewise. A percentage is null where the mean size is within the margin. Agreement between methods doesn't show that they're right.", "quantities": [{"quantity": "the reaction's enthalpy at 298 K, in kJ/mol", "methods_and_checks": ["Single points, in Gaussian bases, on PBE0-D3(BJ) structures, with shared vibrational and spin–orbit terms. CCSD(T) is in a triple-zeta basis, with MP2's correction to quadruple zeta. A member may never have been made. The check that follows covers only the members that are marked as within it. On 30 measured exchange enthalpies (nearly all the mean, per ligand, of replacing all of a centre's halides, methyls or hydrides with HF or water), ωB97M-V is off by a mean of 5 kJ/mol (11%), and passes the marks that were set beforehand."], "members": [{"member": "SbH3 (X = H)", "ωB97M-V": 37.9, "PBE0-D3(BJ)": 41.3, "r²SCAN-D4": 35.0, "ωB97M(2)": 36.5, "CCSD(T)": 36.6}, {"member": "SbMe3 (X = Me)", "ωB97M-V": -16.9, "PBE0-D3(BJ)": -13.8, "r²SCAN-D4": -19.4, "ωB97M(2)": -17.5, "CCSD(T)": -15.2}, {"member": "SbEt3 (X = Et)", "ωB97M-V": -16.3, "PBE0-D3(BJ)": -13.4, "r²SCAN-D4": -19.2, "ωB97M(2)": -16.4, "CCSD(T)": -12.5}, {"member": "Sb(SiMe3)3 (X = SiMe3, trimethylsilyl)", "ωB97M-V": 80.3, "PBE0-D3(BJ)": 91.0, "r²SCAN-D4": 78.2, "ωB97M(2)": 81.4, "CCSD(T)": 82.8}, {"member": "SbF3 (X = F)", "ωB97M-V": 59.7, "PBE0-D3(BJ)": 55.4, "r²SCAN-D4": 65.3, "ωB97M(2)": 59.4, "CCSD(T)": 52.8}, {"member": "SbBr3 (X = Br)", "ωB97M-V": 74.7, "PBE0-D3(BJ)": 82.7, "r²SCAN-D4": 80.5, "ωB97M(2)": 75.9, "CCSD(T)": 74.1}, {"member": "SbI3 (X = I)", "ωB97M-V": 84.9, "PBE0-D3(BJ)": 96.2, "r²SCAN-D4": 90.7, "ωB97M(2)": 88.5, "CCSD(T)": 87.6}, {"member": "Sb(NMe2)3 (X = NMe2, dimethylamido)", "ωB97M-V": 6.5, "PBE0-D3(BJ)": 5.9, "r²SCAN-D4": 5.8, "ωB97M(2)": 7.7, "CCSD(T)": 8.4}, {"member": "Sb(NEtMe)3 (X = NEtMe, ethylmethylamido)", "ωB97M-V": 4.9, "PBE0-D3(BJ)": 5.1, "r²SCAN-D4": 3.0, "ωB97M(2)": 5.7, "CCSD(T)": 6.6}, {"member": "Sb(NEt2)3 (X = NEt2, diethylamido)", "ωB97M-V": 1.9, "PBE0-D3(BJ)": 0.8, "r²SCAN-D4": -1.5, "ωB97M(2)": 2.8, "CCSD(T)": 4.2}, {"member": "Sb(OMe)3 (X = OMe, methoxo)", "ωB97M-V": 31.2, "PBE0-D3(BJ)": 28.2, "r²SCAN-D4": 32.6, "ωB97M(2)": 32.8, "CCSD(T)": 31.3}, {"member": "Sb(OEt)3 (X = OEt, ethoxo)", "ωB97M-V": 34.7, "PBE0-D3(BJ)": 31.3, "r²SCAN-D4": 36.0, "ωB97M(2)": 36.4, "CCSD(T)": 35.6}, {"member": "Sb(OiPr)3 (X = OiPr, isopropoxo)", "ωB97M-V": 35.9, "PBE0-D3(BJ)": 32.4, "r²SCAN-D4": 36.1, "ωB97M(2)": 38.0, "CCSD(T)": 37.4}, {"member": "Sb(OtBu)3 (X = OtBu, tert-butoxo)", "ωB97M-V": 37.4, "PBE0-D3(BJ)": 33.4, "r²SCAN-D4": 37.6, "ωB97M(2)": 39.1, "CCSD(T)": 38.6}], "agreement": {"margin": 4.0, "all methods": {"on_each_member's_sign": {"agree": 12, "disagree": 0, "too_close_to_tell": 2}, "on_each_pair's_order": {"agree": 78, "disagree": 0, "too_close_to_tell": 13}}, "PBE0-D3(BJ) against ωB97M-V": {"on_each_member's_sign": {"agree": 13, "disagree": 0, "too_close_to_tell": 1}, "on_each_pair's_order": {"agree": 81, "disagree": 0, "too_close_to_tell": 10}, "mean_difference": 1.41, "mean_absolute_difference_as_percent_of_the_mean_size": 11.4, "mean_absolute_difference_in_changes_between_members_as_percent_of_their_mean_size": 15.5}, "r²SCAN-D4 against ωB97M-V": {"on_each_member's_sign": {"agree": 12, "disagree": 0, "too_close_to_tell": 2}, "on_each_pair's_order": {"agree": 78, "disagree": 0, "too_close_to_tell": 13}, "mean_difference": 0.279, "mean_absolute_difference_as_percent_of_the_mean_size": 7.0, "mean_absolute_difference_in_changes_between_members_as_percent_of_their_mean_size": 9.5}, "ωB97M(2) against ωB97M-V": {"on_each_member's_sign": {"agree": 13, "disagree": 0, "too_close_to_tell": 1}, "on_each_pair's_order": {"agree": 80, "disagree": 0, "too_close_to_tell": 11}, "mean_difference": 0.964, "mean_absolute_difference_as_percent_of_the_mean_size": 3.5, "mean_absolute_difference_in_changes_between_members_as_percent_of_their_mean_size": 3.6}, "CCSD(T) against ωB97M-V": {"on_each_member's_sign": {"agree": 13, "disagree": 0, "too_close_to_tell": 1}, "on_each_pair's_order": {"agree": 81, "disagree": 0, "too_close_to_tell": 10}, "mean_difference": 0.821, "mean_absolute_difference_as_percent_of_the_mean_size": 5.6, "mean_absolute_difference_in_changes_between_members_as_percent_of_their_mean_size": 6.5}}}, {"quantity": "the saddle point's enthalpy over the separate reactants at 298 K, in kJ/mol", "methods_and_checks": ["Single points, in Gaussian bases, on PBE0-D3(BJ) structures, with shared vibrational and spin–orbit terms. CCSD(T) is in a triple-zeta basis, with MP2's correction to quadruple zeta. A member may never have been made. The check that follows covers only the members that are marked as within it. A check on 9 measured activation energies (of β-hydride elimination from alkyls of B, Al and Ga, and of the decay of SiH4, Si2H6 and GeH4) missed its marks, as only 5 gave a saddle in PBE0. With ωB97M-V added for such saddles, 9 of the same cases give one, and ωB97M-V is off by a mean of 10 kJ/mol (6.3%), and most on Si2H6, whose saddle lies under its products. Its changes between like molecules are 83% off, and too few are clear for a verdict. Any complex of the two reactants isn't calculated here. Where a Lewis acid meets a base such as NH3 or H2O, the barrier from their complex can be higher by 100 kJ/mol or more."], "members": [{"member": "SbH3 (X = H)", "ωB97M-V": 186.1, "PBE0-D3(BJ)": 169.2, "r²SCAN-D4": 165.3, "ωB97M(2)": 189.9, "CCSD(T)": 191.9}, {"member": "SbMe3 (X = Me)", "ωB97M-V": 193.9, "PBE0-D3(BJ)": 180.4, "r²SCAN-D4": 175.4, "ωB97M(2)": 198.9, "CCSD(T)": 199.5}, {"member": "SbEt3 (X = Et)", "ωB97M-V": 201.4, "PBE0-D3(BJ)": 186.9, "r²SCAN-D4": 181.4, "ωB97M(2)": 206.2, "CCSD(T)": 206.5}, {"member": "Sb(SiMe3)3 (X = SiMe3, trimethylsilyl)", "ωB97M-V": 242.5, "PBE0-D3(BJ)": 223.9, "r²SCAN-D4": 218.2, "ωB97M(2)": 246.8, "CCSD(T)": 243.2}, {"member": "SbF3 (X = F)", "note": "In enthalpy the saddle lies below the separate products, so parting those takes more than this barrier.", "ωB97M-V": 31.6, "PBE0-D3(BJ)": 20.8, "r²SCAN-D4": 22.0, "ωB97M(2)": 35.2, "CCSD(T)": 32.8}, {"member": "SbBr3 (X = Br)", "note": "PBE0-D3(BJ) gave no saddle here that could be followed down to both sides, so for this barrier the structures and vibrations of the saddle and the reactants are ωB97M-V's. In enthalpy the saddle lies below the separate products, so parting those takes more than this barrier.", "ωB97M-V": 54.6, "PBE0-D3(BJ)": 48.0, "r²SCAN-D4": 45.1, "ωB97M(2)": 54.9, "CCSD(T)": 51.9}, {"member": "SbI3 (X = I)", "note": "PBE0-D3(BJ) gave no saddle here that could be followed down to both sides, so for this barrier the structures and vibrations of the saddle and the reactants are ωB97M-V's. In enthalpy the saddle lies below the separate products, so parting those takes more than this barrier.", "ωB97M-V": 71.1, "PBE0-D3(BJ)": 66.0, "r²SCAN-D4": 61.3, "ωB97M(2)": 72.0, "CCSD(T)": 69.8}, {"member": "Sb(NMe2)3 (X = NMe2, dimethylamido)", "ωB97M-V": 75.9, "PBE0-D3(BJ)": 62.8, "r²SCAN-D4": 57.5, "ωB97M(2)": 77.0, "CCSD(T)": 74.4}, {"member": "Sb(NEtMe)3 (X = NEtMe, ethylmethylamido)", "ωB97M-V": 78.6, "PBE0-D3(BJ)": 65.4, "r²SCAN-D4": 59.8, "ωB97M(2)": 79.4, "CCSD(T)": 76.9}, {"member": "Sb(NEt2)3 (X = NEt2, diethylamido)", "ωB97M-V": 77.6, "PBE0-D3(BJ)": 64.8, "r²SCAN-D4": 59.1, "ωB97M(2)": 79.0}, {"member": "Sb(OMe)3 (X = OMe, methoxo)", "ωB97M-V": 52.5, "PBE0-D3(BJ)": 39.0, "r²SCAN-D4": 35.8, "ωB97M(2)": 55.5, "CCSD(T)": 54.6}, {"member": "Sb(OEt)3 (X = OEt, ethoxo)", "ωB97M-V": 73.8, "PBE0-D3(BJ)": 61.8, "r²SCAN-D4": 60.0, "ωB97M(2)": 76.8, "CCSD(T)": 75.4}, {"member": "Sb(OiPr)3 (X = OiPr, isopropoxo)", "ωB97M-V": 59.3, "PBE0-D3(BJ)": 45.5, "r²SCAN-D4": 44.2, "ωB97M(2)": 61.9, "CCSD(T)": 60.8}, {"member": "Sb(OtBu)3 (X = OtBu, tert-butoxo)", "ωB97M-V": 55.8, "PBE0-D3(BJ)": 42.7, "r²SCAN-D4": 41.2, "ωB97M(2)": 58.6}], "agreement": {"margin": 4.0, "all methods": {"on_each_member's_sign": {"agree": 14, "disagree": 0}, "on_each_pair's_order": {"agree": 76, "disagree": 1, "too_close_to_tell": 14}}, "PBE0-D3(BJ) against ωB97M-V": {"on_each_member's_sign": {"agree": 14, "disagree": 0}, "on_each_pair's_order": {"agree": 76, "disagree": 0, "too_close_to_tell": 15}, "mean_difference": -12.7, "mean_absolute_difference_as_percent_of_the_mean_size": 12.2, "mean_absolute_difference_in_changes_between_members_as_percent_of_their_mean_size": 5.1}, "r²SCAN-D4 against ωB97M-V": {"on_each_member's_sign": {"agree": 14, "disagree": 0}, "on_each_pair's_order": {"agree": 76, "disagree": 0, "too_close_to_tell": 15}, "mean_difference": -16.3, "mean_absolute_difference_as_percent_of_the_mean_size": 15.7, "mean_absolute_difference_in_changes_between_members_as_percent_of_their_mean_size": 7.1}, "ωB97M(2) against ωB97M-V": {"on_each_member's_sign": {"agree": 14, "disagree": 0}, "on_each_pair's_order": {"agree": 80, "disagree": 0, "too_close_to_tell": 11}, "mean_difference": 2.67, "mean_absolute_difference_as_percent_of_the_mean_size": 2.6, "mean_absolute_difference_in_changes_between_members_as_percent_of_their_mean_size": 2.5}, "CCSD(T) against ωB97M-V": {"on_each_member's_sign": {"agree": 12, "disagree": 0}, "on_each_pair's_order": {"agree": 61, "disagree": 0, "too_close_to_tell": 5}, "mean_difference": 1.37, "mean_absolute_difference_as_percent_of_the_mean_size": 2.3, "mean_absolute_difference_in_changes_between_members_as_percent_of_their_mean_size": 4.3}}}]}